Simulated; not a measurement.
{"material": "amorphous Si₄₁B₂₉Ca₁₆Y₁₄ oxide", "family": "silicate glasses and oxynitrides", "design": {"base": "Si", "second": "Y", "second_percent": 14, "third": "B", "third_percent": 29, "fourth": "Ca", "fourth_percent": 16, "nitrogen": 0}, "nominal_atomic_percent": {"B": 11.05, "Ca": 6.1, "O": 61.9, "Si": 15.62, "Y": 5.33}, "method": "One cell of this glass, which learned potentials quenched from the melt and DFT then relaxed. One cell's values scatter about the glass's. Springs kept the hot anions from pairing. So fast a quench leaves more disorder than a real glass has, and the composition may really crystallise or unmix. VASP then calculated the cells in r²SCAN+rVV10 at one k-point, without spin. A cell counts as relaxed if no force is over 0.15 eV/Å. A learned potential proposes how the ions follow a strain or a field, and directions in which it slides are pinned. That can leave one cell's modulus a fifth too high. The moduli are Voigt's averages, an upper bound. Neighbours are counted within 1.32 times the cation's usual distance to its three nearest anions, and their means are over the cations. The mean bond length averages each kind of bond's median. The formation energy is from the elements' crystals and molecules, whose runs had their own cutoff and k-meshes, with no correction. The electrons' responses are plain r²SCAN's. The spectrum is of independent electrons on a finer mesh, with the empty bands raised by HSE06's shift. Tauc's line is fitted where α is 30,000 to 200,000 per cm, and no gap is given where it ends well below the cells' lowest transitions. The index is at 633 nm, from ε∞ in a finite field, with that spectrum's dispersion.", "check_against_measurements": {"summary": "Against measurements on dense films and bulk glasses of oxides and oxynitrides, this method's mean error, and its root-mean-square error in a change, were: density 1% low and 5% (45 cases); Young's modulus 18% low and 21% (29 cases); index 1% high and 3% (34 cases); dielectric constant κ 3% low and 37% (76 cases); Tauc gap 13% low and 23% (31 cases, and 1 with no value). Over amorphous materials of all sorts, they were 1% high and 2% for 50 bond lengths, and 1% high and 13% for 53 coordination numbers. No formation energy or thermal conductivity was compared.", "properties": {"density": {"bar": "met", "least_change_taken_as_resolved": "12%"}, "Young's modulus": {"bar": "missed, with an error in a change of 21% (23% among films), against a bar of 11% and 64% for predicting no change", "least_change_taken_as_resolved": "26%"}, "refractive index": {"bar": "missed, with an error in a change of 4.1% among films, against a bar of 3.5% and 19% for predicting no change", "least_change_taken_as_resolved": "7%"}, "dielectric constant κ": {"bar": "missed, with an error in a change of 37% (45% among films), against a bar of 15% and 90% for predicting no change", "least_change_taken_as_resolved": "57%"}, "Tauc gap": {"bar": "missed, with an error in a change of 23%, against a bar of 9% and 39% for predicting no change", "least_change_taken_as_resolved": "26%"}, "mean bond length": {"bar": "missed, with an error in a change of 2.7% among films, against a bar of 2% and 22% for predicting no change", "least_change_taken_as_resolved": "4%"}, "mean coordination number": {"bar": "missed, with an error in a change of 13% (15% among films), against a bar of 10% and 69% for predicting no change", "least_change_taken_as_resolved": "17%"}}}, "atoms_in_the_cell": {"B": 10, "Ca": 6, "O": 60, "Si": 15, "Y": 6}, "density_g_per_cm3": 3.049, "youngs_modulus_gpa": 79.22, "mean_coordination": 4.784, "mean_bond_length_angstrom": 1.949, "formation_energy_ev_per_atom": -3.102, "static_dielectric_constant": 8.039, "refractive_index": 1.643, "tauc_gap_ev": 6.716, "bulk_modulus_gpa": 62.648, "shear_modulus_gpa": 30.723, "electronic_dielectric_constant": 2.657, "hse06_gap_between_levels_at_gamma_ev": 5.904, "failures": [], "structure_from_the_learned_potential": {"cubic_cell_side_angstrom": 10.724, "positions_angstrom": {"B": [[4.914, 1.504, 1.628], [0.435, 0.774, 5.944], [5.068, 10.359, 5.086], [5.493, 1.77, 3.948], [6.746, 3.67, 0.25], [7.123, 4.426, 2.543], [6.487, 2.686, 8.64], [5.208, 5.185, 1.308], [0.904, 7.355, 1.722], [9.567, 3.1, 4.614]], "Ca": [[5.09, 9.383, 10.638], [7.789, 1.265, 1.263], [7.152, 8.217, 2.938], [0.056, 0.516, 8.604], [4.336, 6.546, 5.59], [3.312, 1.19, 7.805]], "O": [[3.637, 0.348, 9.887], [5.106, 4.874, 6.817], [10.613, 3.413, 0.964], [0.266, 8.634, 1.972], [9.986, 8.315, 6.832], [1.863, 10.695, 1.135], [1.465, 7.412, 8.088], [7.967, 4.435, 3.564], [9.174, 10.005, 4.312], [6.441, 6.256, 4.871], [3.256, 7.195, 3.668], [7.954, 9.674, 1.094], [8.179, 8.101, 5.216], [1.917, 10.039, 8.062], [9.027, 1.938, 3.966], [8.289, 10.38, 9.278], [1.101, 1.634, 6.732], [3.623, 1.885, 1.315], [10.606, 3.781, 4.043], [5.012, 2.844, 8.533], [9.244, 3.363, 5.932], [9.06, 7.922, 10.097], [6.931, 2.665, 10.118], [0.395, 6.453, 0.766], [4.648, 10.7, 6.35], [5.849, 9.76, 8.319], [4.029, 5.874, 1.275], [2.322, 7.627, 1.356], [5.809, 2.488, 5.002], [7.941, 5.946, 6.988], [6.904, 1.468, 8.02], [2.351, 5.238, 4.944], [0.052, 5.655, 6.845], [5.457, 9.027, 5.16], [8.272, 6.573, 1.618], [7.159, 3.804, 8.037], [6.535, 7.342, 10.351], [0.778, 6.524, 3.046], [7.809, 10.065, 6.709], [1.622, 2.008, 10.157], [5.669, 0.577, 1.052], [3.755, 8.351, 7.115], [0.625, 0.805, 4.569], [2.846, 3.449, 7.26], [0.812, 4.543, 9.42], [1.315, 7.566, 5.442], [3.288, 8.153, 9.653], [9.966, 2.566, 9.209], [5.196, 0.395, 3.994], [7.533, 3.689, 1.398], [5.909, 5.097, 2.468], [5.696, 4.577, 0.158], [6.146, 7.652, 7.074], [10.193, 0.431, 2.196], [10.35, 10.126, 10.617], [5.51, 2.275, 2.66], [8.223, 5.472, 9.868], [3.915, 5.291, 8.972], [4.988, 8.266, 1.986], [10.178, 10.7, 6.47]], "Si": [[2.723, 1.049, 0.233], [9.944, 0.601, 3.782], [1.829, 6.582, 4.257], [4.148, 4.092, 7.892], [0.404, 3.167, 10.195], [2.603, 8.64, 8.291], [7.216, 10.655, 8.082], [5.206, 9.097, 6.897], [8.032, 6.826, 0.038], [0.442, 7.222, 6.792], [8.839, 9.446, 10.515], [7.276, 7.034, 6.0], [3.728, 7.332, 2.099], [0.4, 10.096, 1.347], [9.104, 9.417, 5.898]], "Y": [[6.204, 5.895, 8.718], [9.319, 4.504, 8.222], [6.983, 4.093, 5.7], [2.177, 6.221, 10.109], [1.094, 3.827, 6.008], [9.952, 5.021, 2.172]]}}, "structure_relaxed_by_dft": {"cubic_cell_side_angstrom": 10.722, "positions_angstrom": {"B": [[4.919, 1.515, 1.612], [0.431, 0.773, 5.946], [5.066, 10.373, 5.083], [5.465, 1.801, 3.943], [6.77, 3.68, 0.249], [7.13, 4.419, 2.557], [6.488, 2.687, 8.644], [5.217, 5.186, 1.312], [0.898, 7.348, 1.721], [9.551, 3.12, 4.604]], "Ca": [[5.102, 9.378, 10.634], [7.797, 1.26, 1.227], [7.144, 8.191, 2.948], [0.05, 0.508, 8.606], [4.351, 6.54, 5.577], [3.301, 1.194, 7.815]], "O": [[3.654, 0.334, 9.881], [5.104, 4.88, 6.825], [10.638, 3.398, 0.956], [0.259, 8.629, 1.972], [9.975, 8.316, 6.851], [1.864, 10.689, 1.129], [1.466, 7.415, 8.088], [7.966, 4.414, 3.59], [9.164, 10.017, 4.316], [6.451, 6.259, 4.867], [3.254, 7.201, 3.667], [7.95, 9.659, 1.1], [8.194, 8.096, 5.215], [1.915, 10.04, 8.067], [9.024, 1.951, 3.948], [8.281, 10.382, 9.287], [1.091, 1.636, 6.74], [3.622, 1.887, 1.297], [10.599, 3.803, 4.046], [5.01, 2.851, 8.545], [9.228, 3.361, 5.93], [9.051, 7.911, 10.084], [6.944, 2.663, 10.119], [0.39, 6.44, 0.764], [4.653, 10.705, 6.358], [5.846, 9.751, 8.324], [4.036, 5.878, 1.282], [2.318, 7.628, 1.353], [5.732, 2.538, 5.003], [7.938, 5.946, 7.0], [6.893, 1.467, 8.013], [2.354, 5.256, 4.968], [0.048, 5.656, 6.843], [5.457, 9.034, 5.152], [8.275, 6.569, 1.63], [7.162, 3.804, 8.04], [6.533, 7.328, 10.356], [0.779, 6.522, 3.048], [7.798, 10.055, 6.711], [1.632, 1.988, 10.127], [5.684, 0.589, 1.038], [3.754, 8.347, 7.108], [0.62, 0.808, 4.567], [2.848, 3.44, 7.257], [0.834, 4.533, 9.404], [1.301, 7.584, 5.443], [3.303, 8.153, 9.652], [9.973, 2.556, 9.2], [5.187, 0.418, 3.993], [7.552, 3.69, 1.406], [5.917, 5.094, 2.476], [5.705, 4.574, 0.163], [6.145, 7.652, 7.068], [10.19, 0.432, 2.188], [10.346, 10.114, 10.613], [5.503, 2.29, 2.649], [8.224, 5.448, 9.89], [3.909, 5.292, 8.981], [4.992, 8.268, 1.98], [10.173, 10.693, 6.475]], "Si": [[2.727, 1.037, 0.224], [9.935, 0.611, 3.773], [1.825, 6.594, 4.264], [4.14, 4.094, 7.897], [0.422, 3.157, 10.179], [2.608, 8.638, 8.289], [7.21, 10.653, 8.084], [5.209, 9.096, 6.894], [8.034, 6.812, 0.048], [0.438, 7.225, 6.797], [8.834, 9.436, 10.514], [7.286, 7.034, 6.003], [3.725, 7.338, 2.095], [0.398, 10.09, 1.345], [9.103, 9.418, 5.901]], "Y": [[6.201, 5.891, 8.721], [9.315, 4.489, 8.219], [6.975, 4.086, 5.713], [2.179, 6.221, 10.101], [1.106, 3.825, 6.003], [9.966, 5.004, 2.164]]}}, "run_times": ["melt and quench on the learned potential PET-MAD-S 1.6 (with VASP's single points, to correct its pressure), 6 runs (97 to 100 atoms): 2,785 to 4,744 s each on 4 vCPUs (AMD EPYC, Intel Xeon).", "r²SCAN+rVV10 relaxation in VASP, 6 runs (97 to 100 atoms): 370 to 1,322 s each on 16 vCPUs (AMD EPYC).", "r²SCAN response to a field in VASP, 4 runs (97 to 100 atoms): 1,595 to 1,890 s each on 16 vCPUs (AMD EPYC).", "r²SCAN response to a field in VASP (again, by damped steps, as the Born charges had missed their sum rule), 2 runs (97 to 100 atoms): 1,454 to 1,822 s each on 16 vCPUs (Intel Xeon).", "r²SCAN+rVV10 force constants in VASP, 4 runs (97 to 100 atoms): 502 to 1,000 s each on 16 vCPUs (AMD EPYC).", "r²SCAN+rVV10 elastic constants in VASP, 5 runs (97 to 100 atoms): 1,059 to 1,430 s each on 16 vCPUs (AMD EPYC).", "HSE06 levels in VASP, 4 runs (97 to 100 atoms): 213 to 255 s each on 16 vCPUs (AMD EPYC, Intel Xeon).", "r²SCAN optical spectrum in VASP, 4 runs (97 to 100 atoms): 455 to 691 s each on 16 vCPUs (AMD EPYC).", "r²SCAN+rVV10 elastic constants in VASP, with no result: 1,892 s on 16 vCPUs (AMD EPYC)."]}